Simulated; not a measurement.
{"formula": "Y12Ni6P", "space_group": "Im-3", "property": "relaxed structure and formation energy", "method": {"name": "r²SCAN", "program": "dft", "known_error": "On alloys and other crystals with few anions or none in our tests, it missed measured formation enthalpies by 0.05 eV per atom and volumes by 1.5% on average. Its competing phases and elements may have used any of our builds. Put on one zero, their energies agreed within 0.13 meV per atom in nine of ten, but about one magnetic run in fifty ended in another state."}, "notes": ["A learned potential took the relaxation's first steps, and DFT finished it. No distortion of lower symmetry was looked for, except any that an order of spins or orbitals brings, so the crystal may be unstable against one.", "The hull is built from a list of measured and predicted phases of these elements, in the same method. Most of those were relaxed by a learned potential and then loosely by DFT, which in a few left the potential's cell as it was.", "In our tests the cohesive energies of 22 transition metals missed by 0.4 eV per atom on average, and a compound carries its elements' errors in proportion.", "The states at the Fermi level are averaged over about 0.1 eV.", "The formation energy is relative to hcp Y (ferromagnetic in r²SCAN, unlike the real metal; the moments lower that metal by about 40 meV per Y atom), ferromagnetic fcc Ni and black P (measured enthalpies usually start from red P or else from white P, which lies higher).", "Our list of phases has no other structure of this formula, so none was compared."], "values": {"formation_energy_eV_per_atom": -0.362, "energy_above_hull_meV_per_atom": 82, "cohesive_energy_eV_per_atom": 4.61, "band_gap_eV": 0.0, "states_at_fermi_level_per_eV_per_atom": 1.0, "unenhanced_sommerfeld_coefficient_mJ_per_K2_per_mol_of_atoms": 2.36, "density_g_per_cm3": 5.37, "volume_Å3_per_atom": 23.62, "magnetic_order": "none", "dimensions_of_bonding": 3, "is_polar": false, "nearest_neighbours_Å": {"Ni–Ni": 2.4, "Y–Ni": 2.62, "Y–P": 3.44}, "neighbours": {"Y": "3 Ni (1 at 2.62 and 2 at 2.88 Å), 1 P at 3.44 Å and 9 Y (4 at 3.56 and 5 at 3.62 Å) [1 more Ni at 3.47 Å]", "Ni": "1 Ni at 2.40 Å and 6 Y (2 at 2.62 and 4 at 2.88 Å)", "P": "12 Y at 3.44 Å [PY₁₂ icosahedron]"}, "lowest_mixture_of_other_formulas": [{"formula": "Y3Ni", "space_group": "Pnma", "share_of_atoms": 0.505, "formation_energy_eV_per_atom": -0.206, "structure_is_from": "the Materials Project"}, {"formula": "YNi", "space_group": "Pnma", "share_of_atoms": 0.379, "formation_energy_eV_per_atom": -0.374, "structure_is_from": "the Materials Project"}, {"formula": "Y6P5", "space_group": "C2/m", "share_of_atoms": 0.116, "formation_energy_eV_per_atom": -1.709, "structure_is_from": "Alexandria"}], "energy_above_that_mixture_meV_per_atom": 82}, "structure": {"cell": {"a": 9.646}, "sites": [["Y", "24g", 0, 0.1874, 0.3036], ["Ni", "12e", 0.1246, 0, 0.5], ["P", "2a", 0, 0, 0]], "relaxed_in": "r²SCAN", "before_relaxation": {"source": "a calculated one from the Alexandria database", "space_group": "Im-3", "cell": {"a": 9.67}, "sites": [["Y", "24g", 0, 0.1873, 0.3016], ["Ni", "12e", 0.1249, 0, 0.5], ["P", "2a", 0, 0, 0]]}}, "notes_on_the_results": {"notes": ["No lower state came from starting with parallel or opposed spins."]}, "run_times": {"relaxation_and_ground_state": ["The learned potential PET-OMat, first guess at the structure, which DFT may not use (19 atoms): 7 s on 4 vCPUs (AMD EPYC).", "r²SCAN single point, 3 runs (19 atoms): from 15 s (5×5×5 k-mesh, light settings) to 25 s (3×3×3 k-mesh, spin-polarised) on 4 vCPUs (Intel Xeon), summing to 58 s.", "r²SCAN single point, 8 runs (spin-polarised, light settings): from 13 s to 63 s (both of those: 19 atoms, 5×5×5 k-mesh) on 16 vCPUs (Intel Xeon), summing to 3.7 min.", "r²SCAN relaxation, 3 runs (19 atoms): from 7 s (5×5×5 k-mesh, 2 steps) to 11 s (6×6×6 k-mesh, 2 steps) on 16 vCPUs (Intel Xeon), summing to 28 s.", "r²SCAN single point with band energies (19 atoms, 5×5×5 k-mesh, bands at 35 k-points): 12 s on 16 vCPUs (Intel Xeon).", "Together these used 74 vCPU-minutes."]}}